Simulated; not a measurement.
{"formula": "MnPd14Au", "space_group": "P4/mmm", "property": "magnetic ground state among collinear orders", "method": {"name": "r²SCAN", "program": "dft", "known_error": "On metals of V to Ni other than oxides and halides in our tests, it told rightly whether a magnet has a net moment or is an antiferromagnet in 82 of 96, made strong magnets' net moments 14% too large on average, and gave moments to 13 of 22 that have no magnetic order. Its competing phases and elements may have used any of our builds. Put on one zero, their energies agreed within 0.13 meV per atom in nine of ten, but about one magnetic run in fifty ended in another state."}, "notes": ["The moments are spins alone, and a site's is that within a sphere whose radius is about 0.4 of its atom's shortest bond.", "A label such as Pd1 counts that element's sites, in the structure's order.", "The values with spin–orbit coupling rest on a further run, with no atom moved and the spins started along c. All the others leave it out.", "Moments that are too large can reverse the polarisation's sign, as they do in iron.", "In our tests r²SCAN made most magnetic metals' net moments too large, a few by over half. A weak moment can be several times too large, and even a large one may not be real."], "caution": "Some of these results are doubtful; see the notes after them.", "structure": {"cell": {"a": 5.541, "c": 7.868}, "sites": [["Mn", "1a", 0, 0, 0], ["Pd", "1b", 0, 0, 0.5], ["Pd", "1d", 0.5, 0.5, 0.5], ["Pd", "2e", 0, 0.5, 0.5], ["Pd", "2f", 0, 0.5, 0], ["Pd", "8r", 0.2475, 0.2475, 0.2497], ["Au", "1c", 0.5, 0.5, 0]], "relaxed_in": "r²SCAN", "starting_structure": "a calculated one from the Alexandria database"}, "values": {"magnetic_order": "ferromagnetic", "kind_of_order_is_decided_in_this_method": true, "net_moment_μB_per_formula_unit": 8.85, "magnetisation_T": 0.43, "site_moments_μB": {"Mn": 4.24, "Pd1": 0.35, "Pd2": 0.17, "Pd3": 0.38, "Pd4": 0.32, "Pd5": 0.35, "Au": 0.05}, "spin_polarisation_at_fermi_level_percent": -46, "with_spin_orbit": {"sizes_of_spin_moments_μB": {"Mn": 4.24, "Pd": {"from": 0.11, "to": 0.32}}, "net_spin_moment_μB_per_formula_unit": 8.36}, "without_it_on_the_same_k_points": {"sizes_of_spin_moments_μB": {"Mn": 4.24, "Pd": {"from": 0.15, "to": 0.36}}, "net_spin_moment_μB_per_formula_unit": 8.79}, "list_of_orders": [{"order": "parallel spins", "energy_meV_per_magnetic_atom": 0}, {"order": "spins opposed in none of the Mn–Mn pairs at 5.54 Å and half at 7.87 Å", "energy_meV_per_magnetic_atom": 33}, {"order": "spins opposed in all of the Mn–Mn pairs at 5.54 Å and all at 7.87 Å", "energy_meV_per_magnetic_atom": 57}, {"order": "spins opposed in none of the Mn–Mn pairs at 5.54 Å and all at 7.87 Å", "energy_meV_per_magnetic_atom": 63}]}, "ground_state": {"method": "r²SCAN", "program": "dft", "energy_above_hull_meV_per_atom": 4}, "notes_on_the_results": {"notes": ["By their coarse meshes of k-points, the list's energies can be several meV off.", "The polarisation is averaged over about 0.1 eV, and is negative since it favours the minority spin.", "This is the lowest state found from eight collinear starts. The list's distances and energies, per Mn, are from rougher runs with fewer k-points, on the structure relaxed from parallel spins. With the full k-points, and relaxed only where that promised a gain, the best other state of short period (spins opposed in all of the pairs at 5.54 Å and all at 7.87 Å) lies 48 meV per Mn higher. An order that turns over less often, as with two layers up and two down, or unevenly, as with one spin in four, lies closer to parallel spins, at +33 meV per Mn in the rougher runs, but isn't counted as the best other state. The list leaves out further states, from +72 up."]}}